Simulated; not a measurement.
{"formula": "RbNa6Hg4", "space_group": "P-6m2", "property": "Bader charges", "method": {"name": "r²SCAN, with Bader's analysis of the density", "program": "our DFT code", "known_error": "In our tests on over 100 crystals, our DFT code's and VASP's mean charges of an element differed by 0.01 e in the median, and by about 0.3 e at most, in perchlorates, where our DFT code's match a calculation with all the electrons."}, "notes": ["Sites are numbered by element in the order of the structure's list, and are given only where an element's atoms differ by 0.05 e or more.", "A Bader charge is not an oxidation state: in a salt it's usually smaller, and in an alloy it also counts how the atoms share the space.", "Our own script averages the atoms' charges, and gives any maximum of the density on a bond between two like atoms of a non-metal or metalloid to those atoms.", "Electrons between the atoms, as in an electride, count as an atom's unless the density has a maximum there.", "The values leave out spin–orbit coupling."], "values": {"mean_charges_e": {"Rb": 0.66, "Na": 0.73, "Hg": -1.26}, "charges_of_unlike_sites_e": {"Hg1": -1.78, "Hg2": -1.08}, "mean_basin_volumes_Å3": {"Rb": 37.0, "Na": 12.5, "Hg": 57.6}}, "structure": {"cell": {"a": 8.866, "c": 5.029}, "sites": [["Rb", "1a", 0, 0, 0], ["Na", "3j", 0.5318, 0.4682, 0], ["Na", "3k", 0.2014, 0.7986, 0.5], ["Hg", "1c", "1/3", "2/3", 0], ["Hg", "3k", 0.7859, 0.2141, 0.5]], "relaxed_in": "r²SCAN", "starting_structure": "a calculated one from the Alexandria database"}, "ground_state": {"method": "r²SCAN", "program": "our DFT code", "energy_above_hull_meV_per_atom": 19, "magnetic_order": "none"}, "run_times": {"this_property": ["Our DFT code, r²SCAN single point with Bader charges (11 atoms, 360 k-points): 36 s on 4 vCPUs (Intel Xeon)."]}}